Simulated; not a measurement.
{"formula": "InCl3", "space_group": "C2/m", "property": "relaxed structure and ground state", "method": {"name": "PBE", "program": "dft", "in_general": "The crystal is relaxed with density functional theory in a plane-wave PAW code, using PBE, a GGA functional, with spin. DFT starts from a learned potential's guess (PET-MAD or PET-OMat) where that lies near the starting structure, and from the starting structure too where the guess goes far. A few collinear magnetic orders are tried wherever a moment survives, and the relaxation keeps the starting symmetry unless such an order lowers it. All this is at 0 K, for perfectly ordered crystals, without zero-point energy, spin–orbit coupling, a Hubbard U or long-range dispersion forces."}, "values": {"volume_Å3_per_atom": 32.24, "density_g_per_cm3": 2.85, "formation_energy_eV_per_atom": -1.157, "band_gap_eV": 3.54, "least_direct_gap_eV": 3.6, "magnetic_order": "none"}, "structure": {"cell": {"a": 6.589, "b": 11.408, "c": 7.164, "beta": 106.66}, "sites": [["In", "4g", 0, 0.1666, 0], ["Cl", "4i", 0.2035, 0, 0.2132], ["Cl", "8j", 0.2524, 0.1812, 0.7872]], "relaxed_in": "PBE", "starting_structure": "a calculated one from the Materials Cloud three-dimensional crystals database, as copied in the data set Massive Atomic Diversity", "before_relaxation": {"space_group": "C2/m", "cell": {"a": 6.454, "b": 11.174, "c": 6.597, "beta": 108.52}, "sites": [["In", "4g", 0, 0.1666, 0], ["Cl", "4i", 0.2167, 0, 0.2319], ["Cl", "8j", 0.2466, 0.1786, 0.7694]]}}, "notes_on_the_results": {"notes": ["Relaxed InCl₃: space group C2/m, 8 atoms in the primitive cell, 32.24 Å³ per atom, 2.85 g/cm³", "Neighbours: In has 6 Cl at 2.56 Å [InCl₆ octahedron, angles 84 to 95°]. Cl1 has 2 In at 2.56 Å (96° apart). Cl2 has 2 In at 2.56 Å (96° apart). The shortest In–In distance is 3.80 Å.", "The strongest bonds, judged by their lengths, form layers, and the shortest contact between those is Cl–Cl at 4.40 Å.", "Formation energy: −1.157 eV per atom, from tetragonal In (space group I4/mmm) and Cl₂ molecules.", "Magnetism: no moments survive from a start with parallel spins.", "Band gap (PBE): 3.54 eV, indirect, from a point near k = (0.17, 1, −0.17) to Γ. The least direct gap is 3.60 eV, at Γ. Here k is in the reciprocal axes of the conventional cell."]}, "run_times": {"this_calculation": ["PBE single point (8 atoms, 36 k-points, spin-polarised): 6 s on 4 vCPUs (Intel Xeon).", "PBE relaxation, 2 runs (8 atoms): 5 s (32 k-points, 2 steps) and 12 s (36 k-points, 9 steps) on 4 vCPUs (Intel Xeon).", "PBE relaxation (8 atoms, 160 k-points, 2 steps): 5 s on 16 vCPUs (AMD EPYC).", "PBE single point with band energies, 2 runs (8 atoms, 32 k-points): 11 s (bands at 53 k-points) and 12 s (bands at 84 k-points) on 4 vCPUs (Intel Xeon).", "Together these used 4.4 vCPU-minutes."]}}